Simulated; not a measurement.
{"formula": "Co2N", "space_group": "Pbcn", "property": "Bader charges", "method": {"name": "r²SCAN, with Bader's analysis of the density", "program": "our DFT code", "known_error": "In our tests on over 100 crystals, our DFT code's and VASP's mean charges of an element differed by 0.01 e in the median, and by about 0.3 e at most, in perchlorates, where our DFT code's match a calculation with all the electrons."}, "notes": ["A Bader charge is not an oxidation state: in a salt it's usually smaller, and in an alloy it also counts how the atoms share the space.", "Our own script averages the atoms' charges, and gives any maximum of the density on a bond between two like atoms of a non-metal or metalloid to those atoms.", "Electrons between the atoms, as in an electride, count as an atom's unless the density has a maximum there.", "The remaining notes are on the crystal's structure and ground state.", "r²SCAN can give a metal moments that are too large, or that the real one lacks, and can choose the wrong order.", "r²SCAN puts the magnetic metals Cr, Fe and Co too low in energy beside many of their compounds, so this crystal's energy above the hull may be too high."], "caution": "The crystal's structure or ground state is in some doubt; see the notes after the results.", "values": {"mean_charges_e": {"Co": 0.63, "N": -1.26}, "mean_basin_volumes_Å3": {"Co": 9.7, "N": 8.0}}, "structure": {"cell": {"a": 4.224, "b": 5.346, "c": 4.86}, "sites": [["Co", "8d", 0.2449, 0.1173, 0.0815], ["N", "4c", 0, 0.8589, 0.25]], "relaxed_in": "r²SCAN", "starting_structure": "a guess, made by putting other elements into another crystal's structure, and relaxing or resizing it with learned potentials"}, "ground_state": {"method": "r²SCAN", "program": "our DFT code", "energy_above_hull_meV_per_atom": 204, "magnetic_order": "antiferromagnetic"}, "notes_on_the_results": {"notes": ["The remaining notes are on the crystal's structure and ground state.", "Another structure of this formula, a measured one (COD 1528414) in space group Pnnm, lies 7 meV per atom below the crystal."]}, "run_times": {"this_property": ["Our DFT code, r²SCAN single point with Bader charges (12 atoms, 800 k-points, spin-polarised): 64 s on 16 vCPUs (Intel Xeon)."]}}